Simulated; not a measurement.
{"formula": "Cs4Th3PuS8", "space_group": "R-3m", "property": "electric field gradients and quadrupole couplings", "method": {"name": "r²SCAN+rVV10", "program": "dft", "known_error": "In our tests on 74 crystals, none a known magnet or with a U, 83 quadrupole couplings lay typically 10% from the measured ones, but small ones can be far off, and in four salts with nearly degenerate d orbitals Fe's Mössbauer splittings were mostly 1.6 to 3 times too large."}, "notes": ["The gradients are for atoms at rest. Vzz is the tensor's principal value of largest size. A coupling is the size of eQVzz/h, for the isotope's tabulated quadrupole moment Q (Stone, IAEA, INDC(NDS)-0833, 2021). A site's number counts its element's sites in the structure's order.", "Spin–orbit coupling is left out, which can move the gradients at and beside Th and Pu. In our tests it moved some heavy elements' by next to nothing, and Bi's in Bi₂Se₃ by over half.", "We haven't compared a gradient at Th with measurement, so the known error doesn't cover it.", "The remaining notes are on the crystal's structure and ground state.", "A partly filled 5f shell has several states in r²SCAN, and a calculation can end in one that is up to 0.1 eV per atom above the lowest, with another gap and another ranking of the magnetic orders. In our tests, r²SCAN's volumes for metals with moments on plutonium ran from 6% too small to 10% too large.", "The ground state's moments on plutonium are the spins alone, without the orbital moments that spin–orbit coupling brings. The real moments on plutonium, and their order, may be quite different, and in many such metals they vanish.", "DFT can miss strong correlation in the 5f bands of plutonium, so the real states at the Fermi level may be quite different.", "r²SCAN+rVV10 can give a metal moments that are too large, or that the real one lacks, and can choose the wrong order."], "caution": "Some of these results are doubtful; see the notes after them.", "values": {"sites": {"Cs1": {"Vzz_1e21_V_per_m2": -15.5, "asymmetry": 0.01, "isotope": "133Cs", "quadrupole_coupling_size_MHz": 1.28, "highest_NQR_line_MHz": 0.275}, "Cs2": {"Vzz_1e21_V_per_m2": -14.5, "asymmetry": 0.04, "isotope": "133Cs", "quadrupole_coupling_size_MHz": 1.2, "highest_NQR_line_MHz": 0.258}, "Th": {"Vzz_1e21_V_per_m2": 12.8, "asymmetry": 0.26, "isotope": "229Th", "quadrupole_coupling_size_MHz": 963, "highest_NQR_line_MHz": 285}, "Pu": {"Vzz_1e21_V_per_m2": null}, "S1": {"Vzz_1e21_V_per_m2": -0.05, "asymmetry": 0.87, "Vzz_axis": "at 20° to its shortest bond (to Th)", "isotope": "33S", "quadrupole_coupling_size_MHz": 0.087, "highest_NQR_line_MHz": 0.049}, "S2": {"Vzz_1e21_V_per_m2": 0.2, "asymmetry": 0.26, "isotope": "33S", "quadrupole_coupling_size_MHz": 0.337, "highest_NQR_line_MHz": 0.17}}}, "structure": {"cell": {"a": 8.319, "c": 24.197}, "sites": [["Cs", "3a", 0, 0, 0], ["Cs", "9e", 0.5, 0, 0], ["Th", "9d", 0.5, 0, 0.5], ["Pu", "3b", 0, 0, 0.5], ["S", "6c", 0, 0, 0.2305], ["S", "18h", 0.1644, 0.8356, 0.1036]], "relaxed_in": "r²SCAN+rVV10", "starting_structure": "a calculated one from the Alexandria database"}, "ground_state": {"method": "r²SCAN+rVV10", "program": "dft", "energy_above_hull_meV_per_atom": 38, "magnetic_order": "antiferromagnetic"}, "notes_on_the_results": {"notes": ["In 10²¹ V/m², Vzz comes out as +15.4 (asymmetry 0.05) at Pu. That isn't given as a value, since the f shell may be partly filled, and this calculation can't be relied on for which of its orbitals are filled.", "At S1, a coarser mesh of k-points changes the gradient by 19%.", "At S2, a coarser mesh of k-points changes the gradient by 5%.", "By Löwdin's projections, S1's p orbital along the axis of Vzz holds 1.54 electrons, and the two across it 1.54 each on average; S2's p orbital along the axis of Vzz holds 1.56 electrons, and the two across it 1.53 each on average. These counts move charge from anions to cations, so they compare only between sites with like neighbours, and to about 0.03 electron. In our tests an imbalance of under 0.2 electron followed the gradient poorly.", "At Cs1, Cs2 and Th, a coarser mesh of k-points may change the gradient by up to a quarter, or by 0.04 × 10²¹ V/m² where it is small.", "The gradients are those of the magnetic state, whose order, uneven filling of the orbitals or slight distortion can give a site a gradient or an asymmetry that the structure's symmetry forbids. Where it makes a site's atoms differ, the largest is given. Vzz runs from +12.4 to +12.8 at Th. An NQR line leaves out the hyperfine field of that order, which would split it.", "Where the asymmetry is near 1, Vzz's sign and axis say little."]}, "run_times": {"this_property": ["r²SCAN+rVV10 single point with electric field gradients, 2 runs (32 atoms, spin-polarised): 3.2 min (60 k-points) and 5.9 min (120 k-points) on 16 vCPUs (Intel Xeon).", "r²SCAN+rVV10 single point (32 atoms, 224 k-points, spin-polarised): 4.2 min on 16 vCPUs (AMD EPYC).", "Together these used 3.5 vCPU-hours."]}}